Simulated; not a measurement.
{"formula": "SrNdCuSe2S", "space_group": "Cmcm", "property": "relaxed structure and formation energy", "method": {"name": "r²SCAN", "program": "our DFT code", "known_error": "On compounds of trivalent lanthanides with 4f in the core in our tests, it missed measured volumes by 1.5% and five formation enthalpies by 0.1 eV per atom on average. Its competing phases and elements may have used any of our builds. Put on one zero, their energies agreed within 0.13 meV per atom in nine of ten, but about one magnetic run in fifty ended in another state."}, "notes": ["A learned potential took the relaxation's first steps, and DFT finished it. No distortion of lower symmetry was looked for, except any that an order of spins or orbitals brings, so the crystal may be unstable against one.", "The hull is built from a list of measured and predicted phases of these elements, in the same method. Most of those were relaxed by a learned potential and then loosely by DFT, which in a few left the potential's cell as it was.", "Our list of phases has no other structure of this formula, so none was compared.", "Nd is calculated as trivalent, with its 4f electrons held in the core, so their moment and levels are left out. Its PAW file is pslibrary's, regenerated with an added f projector that was set by agreement with VASP.", "Holding 4f in the core leaves false steps in formation energy from one lanthanide to the next. The energy above the hull mostly cancels these steps. A frozen 4f shell overstates the lanthanides' contraction. In our r²SCAN tests against measured cells, insulators' volumes were typically 2% too large with Pr or Nd and 1 to 2% too small with Dy to Tm, against 0.5% too large with Y, La or Lu.", "r²SCAN puts Cu's and Ag's filled d levels too high, so such a compound's gap is typically 0.6 to 1.1 eV too narrow, and can close."], "structure": {"cell": {"a": 4.106, "b": 13.432, "c": 10.663}, "sites": [["Sr", "4c", 0, 0.2615, 0.25], ["Nd", "4a", 0, 0, 0], ["Cu", "4c", 0, 0.5259, 0.25], ["Se", "8f", 0, 0.3555, 0.5737], ["S", "4c", 0, 0.9277, 0.25]], "relaxed_in": "r²SCAN", "before_relaxation": {"source": "a calculated one from the Open Quantum Materials Database", "space_group": "Cmcm", "cell": {"a": 4.114, "b": 13.528, "c": 10.658}, "sites": [["Sr", "4c", 0, 0.2624, 0.25], ["Nd", "4a", 0, 0, 0], ["Cu", "4c", 0, 0.5265, 0.25], ["Se", "8f", 0, 0.3544, 0.5723], ["S", "4c", 0, 0.9275, 0.25]]}}, "values": {"formation_energy_eV_per_atom": -1.828, "energy_above_hull_meV_per_atom": 2, "band_gap_eV": 1.27, "gap_is_direct": false, "least_direct_gap_eV": 1.56, "density_g_per_cm3": 5.48, "volume_Å3_per_atom": 24.5, "magnetic_order_without_4f_moments": "none", "dimensions_of_bonding": 3, "is_polar": false, "nearest_neighbours_Å": {"Cu–S": 2.44, "Cu–Se": 2.46, "Nd–S": 2.84, "Sr–S": 3.03}, "neighbours": {"Sr": "2 S at 3.03 Å, 6 Se (4 at 3.20 and 2 at 3.68 Å) and 1 Cu at 3.55 Å", "Nd": "2 S at 2.84 Å, 4 Se at 2.93 Å and 4 Cu at 3.38 Å [NdS₂Se₄ octahedron]", "Cu": "2 S at 2.44 Å, 2 Se at 2.46 Å and 4 Nd at 3.38 Å [CuS₂Se₂ tetrahedron, angles 99 to 115°]", "Se": "1 Cu at 2.46 Å, 2 Nd at 2.93 Å and 3 Sr (2 at 3.20 and 1 at 3.68 Å)", "S": "2 Cu at 2.44 Å (115° apart), 2 Nd at 2.84 Å and 2 Sr at 3.03 Å"}, "lowest_mixture_of_other_formulas": [{"formula": "SrNdCuSe3", "space_group": "Pnma", "share_of_atoms": 0.667, "formation_energy_eV_per_atom": -1.785, "structure_is_by_analogy": true}, {"formula": "SrNdCuS3", "space_group": "Pnma", "share_of_atoms": 0.333, "formation_energy_eV_per_atom": -1.918, "structure_is_from": "the Materials Project"}], "energy_above_that_mixture_meV_per_atom": 2}, "notes_on_the_results": {"notes": ["Through its 6 Se and 2 S, Sr shares faces with 2 Sr, edges with 4 Sr, 6 Nd and 3 Cu, and corners with 4 Nd and 4 Cu. Through its 4 Se and 2 S, Nd shares edges with 6 Sr, 2 Nd and 4 Cu, and corners with 4 Sr and 2 Nd (Nd–S–Nd 140°). Through its 2 Se and 2 S, Cu shares edges with 3 Sr and 4 Nd, and corners with 4 Sr and 2 Cu (Cu–S–Cu 115°).", "The formation energy is relative to fcc Sr (ferromagnetic in r²SCAN, unlike the real metal; the moments lower that metal by about 8 meV per Sr atom), double hcp Nd, fcc Cu, trigonal Se and orthorhombic S₈.", "No moments survive from a start with parallel spins.", "The band gap is indirect, from Γ to the zone-boundary point k = (0, 1, 0). The least direct gap lies at the zone-boundary point k = (0, 1, 0). Here k is in the reciprocal axes of the conventional cell."]}, "run_times": {"relaxation_and_ground_state": ["The learned potential PET-OMat, first guess at the structure, which DFT may not use (12 atoms): 9 s on 4 vCPUs (AMD EPYC).", "Our DFT code, r²SCAN single point, 2 runs (12 atoms): 23 s (48 k-points, spin-polarised) and 40 s (144 k-points) on 4 vCPUs (Intel Xeon).", "Our DFT code, r²SCAN relaxation (12 atoms, 48 k-points, 6 steps): 23 s on 4 vCPUs (Intel Xeon).", "Our DFT code, r²SCAN single point with band energies (12 atoms, 48 k-points, bands at 66 k-points): 12 s on 16 vCPUs (Intel Xeon).", "Our DFT code, r²SCAN single point with band energies (12 atoms, 48 k-points, bands at 23 k-points): 33 s on 4 vCPUs (Intel Xeon).", "Together these used 12 vCPU-minutes."]}}